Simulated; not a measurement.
{"material": "amorphous SiO₂/largely crystalline HfO₂ with an oxide layer of 75% La and 25% Rb", "family": "dipole layers between amorphous silica and largely crystalline hafnia", "design": {"dopant": "Rb", "codopant": "La", "share": 75}, "added_cations_1e14_per_cm2": {"La": 5.44, "Rb": 1.81}, "method": "Learned potentials made this structure. NEP89 quenched the two films, and PET-MAD relaxed them, and then, with every mass set to 25 u, melted the middle of the stack at 5000 K, held it at 3200 K for 4.5 ps, cooled it to 1400 K in 9 ps and then to 100 K, and relaxed it. r²SCAN at 500 eV (PAW, Γ point, dipole correction) then relaxed it for up to 12 steps, towards 0.12 eV/Å. Atoms tagged 0 stayed where the potentials put them, and those tagged 2 moved as one body. The undoped stacks' and crystalline oxides' values were calculated beforehand in the DFT code, with the same PAW files. A threshold shift is the vacuum step of a blank, which is the same stack with a layer of HfO₂, less this stack's.", "check_against_measurements": "This method missed its check: for six elements, differences between mean shifts were 0.32 V off, where 0.25 was allowed and predicting no change gives 0.44. That supports a large change's direction, and not its size. The other quantities are unchecked. No measured shift was compared for Rb.", "limits": "There is no silicon channel, gate metal or fixed charge, and the layer was put at the interface by hand. The potentials have no explicit long-range electrostatics. PET-MAD's energies favour large dipoles more than r²SCAN's do, so it probably exaggerates differences between layers. The slab's free faces can set its gap. The melt's height is fixed by an assumed volume for each oxide, which the added thickness mostly repeats.", "note": "This is one small glass. Its step scatters from glass to glass by 0.6 to 1.2 V, depending on the layer, so only the mean of many is a prediction. A state's shares are as the DFT code divides it among the atoms, and another division would give other shares.", "zero_of_the_shifts": "The blank only adds HfO₂ to HfO₂, which should shift nothing, yet its vacuum step lies 0.26 ± 0.05 V from that of the stack with no layer, for an unknown cause. So the zero of these shifts is unsure by about that much, and those from the blank were mostly more negative than the measured ones.", "threshold_shift_of_all_cells_V": {"mean": -1.153, "standard_error": 0.085, "cells": 126, "mean_from_the_stack_with_no_layer": -0.885}, "r2SCAN": {"vacuum_step_hafnia_less_silica_eV": -0.067, "slab_gap_eV": 4.001, "highest_filled_state_shares": {"O": 0.95, "Si": 0.0, "Hf": 0.05, "La": 0.0, "Rb": 0.0}, "lowest_empty_state_shares": {"O": 0.56, "Si": 0.06, "Hf": 0.13, "La": 0.22, "Rb": 0.04}, "threshold_shift_V": -0.931, "largest_force_left_eV_per_angstrom": 0.088, "dopants": {"La": {"effective_coordination_number": 5.36, "oxygen_bond_angstrom": 2.414, "share_of_its_oxygens_on_Si": 0.21, "share_of_its_oxygens_on_Hf": 0.82}, "Rb": {"effective_coordination_number": 6.57, "oxygen_bond_angstrom": 3.04, "share_of_its_oxygens_on_Si": 0.54, "share_of_its_oxygens_on_Hf": 0.46}}, "Si_O_Si_bridges": 45, "oxygens_on_one_Si": 6, "O_O_bonds": 0}, "structure_from_the_learned_potentials": {"cell_angstrom": [10.5, 10.5, 30.0], "elements": "O O Si Si Si Si O Si O O O Si O O O O O O O O Si Si Si Si O O O O O O O Si O O O O O O Si O Si O O O Si Si Si Si O O Si Si Si O O O Si O O O O O O Si Si Si O O O O O O Hf O O O Hf O Hf O O Hf Hf O Hf O O O O Hf O Hf Hf O O O O O O O O O O O O O O O O Hf O O Hf Hf O Hf O O O O Hf Hf Hf O Hf Hf Hf Hf O O O O O O Hf O O O O Hf Hf O O Hf La O O O O Rb O O La Rb La O La O O La La O", "tags": "010000111110011101010010010000100010011011011011111011111011000100110000112111222221222122211122112221212111111212222112121212211211222112112121111111111111111111", "positions_angstrom": [[1.488, 1.186, 7.269], [3.456, 1.311, 10.384], [5.208, 3.607, 6.613], [2.001, 6.512, 8.834], [0.108, 1.765, 7.964], [2.524, 10.424, 7.043], [0.242, 3.626, 11.798], [8.282, 0.784, 11.994], [3.604, 3.03, 12.482], [7.026, 3.75, 13.038], [6.663, 0.832, 12.009], [10.142, 4.735, 8.264], [2.964, 9.984, 8.562], [9.482, 7.674, 10.402], [4.973, 9.83, 10.581], [5.978, 8.942, 12.874], [0.076, 7.246, 5.47], [8.76, 7.743, 12.955], [6.92, 10.474, 6.482], [4.449, 7.564, 11.462], [5.449, 0.636, 6.816], [6.545, 5.991, 6.755], [3.251, 4.257, 13.493], [3.738, 6.014, 6.478], [5.057, 3.62, 8.23], [6.64, 4.131, 10.424], [7.717, 6.801, 5.999], [5.443, 2.107, 6.136], [2.614, 6.814, 5.646], [1.752, 9.341, 6.112], [2.34, 6.905, 10.344], [5.653, 4.68, 9.293], [9.348, 0.839, 7.454], [1.266, 7.563, 7.838], [6.966, 7.981, 10.641], [9.539, 5.99, 7.443], [3.376, 6.123, 8.063], [4.177, 0.453, 12.795], [0.284, 4.701, 13.039], [9.103, 8.836, 6.585], [5.457, 10.291, 12.079], [0.211, 1.903, 9.595], [10.342, 3.314, 7.483], [8.727, 2.149, 11.26], [7.096, 4.761, 11.845], [9.23, 7.217, 6.399], [3.179, 1.543, 12.013], [6.003, 7.624, 11.891], [4.417, 5.229, 10.2], [9.338, 4.163, 9.565], [9.9, 2.99, 10.562], [4.172, 0.146, 9.441], [3.617, 6.24, 11.148], [8.548, 5.451, 11.62], [9.728, 4.731, 14.248], [0.353, 6.203, 12.321], [9.402, 6.796, 11.827], [7.96, 9.428, 8.679], [1.709, 1.181, 12.494], [8.74, 10.051, 11.02], [6.523, 4.466, 6.187], [3.907, 4.44, 6.05], [3.986, 0.092, 6.296], [8.271, 8.794, 10.138], [1.427, 7.761, 6.221], [8.323, 10.082, 7.252], [4.097, 4.357, 14.825], [3.222, 5.589, 12.546], [5.176, 6.732, 6.288], [1.083, 5.178, 8.874], [6.45, 5.825, 8.406], [5.37, 0.556, 8.435], [9.132, 8.926, 14.57], [9.372, 0.204, 20.92], [7.493, 4.205, 22.708], [2.36, 7.345, 19.678], [6.124, 6.936, 17.33], [9.256, 5.628, 20.939], [7.494, 7.986, 24.087], [0.498, 6.739, 22.506], [3.994, 4.211, 22.718], [5.744, 5.321, 22.991], [3.992, 7.989, 24.093], [7.59, 7.025, 18.963], [5.744, 0.077, 23.0], [0.494, 4.21, 22.717], [9.243, 1.44, 24.48], [4.23, 4.122, 19.482], [2.243, 1.445, 24.487], [3.993, 2.741, 24.111], [5.744, 1.442, 24.477], [0.534, 6.246, 20.168], [5.196, 9.867, 18.994], [1.99, 10.419, 20.959], [2.244, 9.137, 24.524], [2.244, 3.889, 24.53], [9.254, 2.587, 20.024], [9.706, 2.738, 16.352], [9.24, 3.885, 24.529], [0.496, 9.464, 22.707], [3.986, 1.492, 22.524], [5.526, 0.502, 20.762], [2.242, 6.694, 24.471], [6.882, 4.995, 17.364], [7.492, 1.487, 22.522], [6.562, 2.728, 15.879], [6.403, 2.834, 20.26], [7.259, 9.502, 19.892], [6.095, 9.018, 17.459], [6.887, 7.644, 20.667], [10.423, 8.129, 19.489], [3.982, 6.74, 22.507], [8.06, 1.695, 16.519], [0.496, 7.987, 24.092], [5.746, 9.133, 24.519], [2.244, 0.083, 23.005], [7.494, 9.46, 22.701], [5.03, 8.104, 20.035], [0.488, 9.303, 14.406], [3.992, 9.464, 22.707], [1.67, 9.181, 19.528], [0.493, 2.74, 24.112], [4.351, 2.356, 20.372], [9.245, 6.69, 24.459], [0.418, 1.544, 20.418], [9.244, 5.321, 22.991], [2.243, 5.327, 22.996], [3.955, 6.065, 20.041], [0.688, 0.396, 18.642], [5.747, 3.887, 24.53], [4.455, 1.49, 18.484], [5.882, 5.777, 20.847], [5.742, 6.693, 24.458], [0.495, 1.492, 22.525], [7.494, 2.738, 24.108], [2.202, 5.257, 20.904], [2.241, 0.662, 16.011], [9.242, 9.13, 24.517], [4.402, 6.24, 17.998], [7.607, 1.161, 20.343], [9.245, 0.077, 23.0], [7.632, 1.042, 18.317], [7.492, 6.734, 22.503], [2.433, 1.292, 17.839], [4.683, 3.813, 17.062], [6.014, 6.752, 15.44], [1.628, 4.212, 13.902], [2.26, 2.245, 19.895], [2.316, 3.185, 17.138], [1.176, 9.301, 11.335], [8.883, 7.722, 16.122], [3.22, 9.75, 18.361], [8.772, 9.085, 18.033], [3.666, 8.826, 15.187], [0.63, 1.108, 14.53], [8.935, 0.469, 13.421], [0.595, 4.549, 16.511], [0.015, 5.241, 18.555], [8.751, 10.429, 15.961], [7.912, 4.504, 19.469], [7.339, 4.952, 14.916], [6.28, 6.119, 12.416]]}, "structure_after_r2SCAN": {"cell_angstrom": [10.5, 10.5, 30.0], "elements": "O O Si Si Si Si O Si O O O Si O O O O O O O O Si Si Si Si O O O O O O O Si O O O O O O Si O Si O O O Si Si Si Si O O Si Si Si O O O Si O O O O O O Si Si Si O O O O O O Hf O O O Hf O Hf O O Hf Hf O Hf O O O O Hf O Hf Hf O O O O O O O O O O O O O O O O Hf O O Hf Hf O Hf O O O O Hf Hf Hf O Hf Hf Hf Hf O O O O O O Hf O O O O Hf Hf O O Hf La O O O O Rb O O La Rb La O La O O La La O", "tags": "010000111110011101010010010000100010011011011011111011111011000100110000112111222221222122211122112221212111111212222112121212211211222112112121111111111111111111", "positions_angstrom": [[1.488, 1.186, 7.269], [3.479, 1.308, 10.398], [5.208, 3.607, 6.613], [2.001, 6.512, 8.834], [0.108, 1.765, 7.964], [2.524, 10.424, 7.043], [0.236, 3.644, 11.788], [8.218, 0.803, 11.932], [3.622, 2.992, 12.517], [7.141, 3.719, 12.98], [6.601, 0.862, 11.878], [10.142, 4.735, 8.264], [2.964, 9.984, 8.562], [9.495, 7.702, 10.4], [4.943, 9.771, 10.55], [6.049, 8.969, 12.837], [0.076, 7.246, 5.47], [8.763, 7.74, 12.969], [6.92, 10.474, 6.482], [4.459, 7.551, 11.558], [5.449, 0.636, 6.816], [6.545, 5.991, 6.755], [3.25, 4.262, 13.466], [3.738, 6.014, 6.478], [5.057, 3.62, 8.23], [6.654, 4.102, 10.39], [7.717, 6.801, 5.999], [5.443, 2.107, 6.136], [2.614, 6.814, 5.646], [1.752, 9.341, 6.112], [2.377, 6.95, 10.318], [5.653, 4.68, 9.293], [9.348, 0.839, 7.454], [1.266, 7.563, 7.838], [6.962, 7.962, 10.623], [9.539, 5.99, 7.443], [3.376, 6.123, 8.063], [4.167, 0.402, 12.778], [0.314, 4.747, 13.002], [9.103, 8.836, 6.585], [5.444, 10.273, 12.028], [0.228, 1.908, 9.588], [10.342, 3.314, 7.483], [8.727, 2.151, 11.222], [7.146, 4.735, 11.795], [9.23, 7.217, 6.399], [3.17, 1.518, 12.031], [6.034, 7.608, 11.907], [4.442, 5.268, 10.188], [9.339, 4.156, 9.554], [9.912, 2.989, 10.552], [4.172, 0.146, 9.441], [3.625, 6.259, 11.138], [8.567, 5.48, 11.55], [9.761, 4.886, 14.202], [0.38, 6.234, 12.256], [9.408, 6.817, 11.82], [7.96, 9.428, 8.679], [1.697, 1.162, 12.503], [8.716, 10.057, 11.004], [6.523, 4.466, 6.187], [3.907, 4.44, 6.05], [3.986, 0.092, 6.296], [8.266, 8.789, 10.136], [1.427, 7.761, 6.221], [8.323, 10.082, 7.252], [4.128, 4.504, 14.744], [3.136, 5.534, 12.452], [5.176, 6.732, 6.288], [1.083, 5.178, 8.874], [6.45, 5.825, 8.406], [5.37, 0.556, 8.435], [8.96, 9.078, 14.545], [9.508, 0.562, 20.814], [7.641, 4.585, 22.612], [2.514, 7.687, 19.448], [6.498, 7.316, 17.079], [9.439, 5.965, 20.842], [7.642, 8.366, 23.991], [0.647, 7.119, 22.409], [4.142, 4.59, 22.621], [5.892, 5.701, 22.895], [4.14, 8.369, 23.996], [7.75, 7.422, 18.934], [5.892, 0.457, 22.903], [0.642, 4.59, 22.621], [9.392, 1.82, 24.384], [4.34, 4.5, 19.408], [2.391, 1.825, 24.391], [4.142, 3.121, 24.015], [5.892, 1.822, 24.381], [0.693, 6.598, 20.052], [5.339, 10.235, 18.908], [2.144, 10.761, 20.86], [2.392, 9.517, 24.428], [2.392, 4.269, 24.434], [9.384, 2.944, 19.914], [9.768, 2.874, 16.239], [9.388, 4.265, 24.433], [0.645, 9.844, 22.611], [4.134, 1.872, 22.428], [5.663, 0.891, 20.673], [2.39, 7.074, 24.374], [7.191, 5.352, 17.2], [7.64, 1.867, 22.426], [6.59, 3.027, 15.862], [6.527, 3.216, 20.16], [7.378, 9.886, 19.825], [6.193, 9.378, 17.359], [6.992, 8.036, 20.607], [10.581, 8.488, 19.422], [4.13, 7.12, 22.41], [8.072, 1.933, 16.435], [0.644, 8.367, 23.996], [5.894, 9.513, 24.423], [2.392, 0.463, 22.909], [7.642, 9.84, 22.605], [5.137, 8.522, 20.006], [0.332, 9.318, 14.5], [4.14, 9.844, 22.611], [1.826, 9.532, 19.426], [0.642, 3.12, 24.016], [4.477, 2.729, 20.288], [9.393, 7.07, 24.363], [0.54, 1.895, 20.322], [9.392, 5.701, 22.895], [2.391, 5.707, 22.9], [4.127, 6.471, 19.907], [0.817, 0.727, 18.553], [5.895, 4.267, 24.434], [4.59, 1.864, 18.398], [6.03, 6.158, 20.758], [5.89, 7.073, 24.362], [0.644, 1.872, 22.428], [7.642, 3.118, 24.012], [2.36, 5.667, 20.808], [2.275, 0.925, 15.955], [9.39, 9.51, 24.421], [4.769, 6.619, 17.931], [7.736, 1.555, 20.273], [9.393, 0.457, 22.904], [7.73, 1.362, 18.249], [7.64, 7.113, 22.407], [2.584, 1.623, 17.766], [4.793, 4.257, 17.026], [6.011, 6.938, 15.258], [1.626, 4.2, 13.879], [2.387, 2.579, 19.783], [2.45, 3.502, 17.052], [1.216, 9.191, 11.578], [8.491, 7.997, 16.167], [3.37, 10.118, 18.26], [8.914, 9.47, 18.078], [3.84, 9.111, 15.34], [0.579, 1.17, 14.588], [8.796, 0.467, 13.383], [0.633, 4.707, 16.437], [0.174, 5.619, 18.416], [8.813, 10.676, 15.896], [8.019, 4.904, 19.405], [7.358, 5.114, 14.783], [6.315, 6.083, 12.38]]}, "run_times": ["melt and quench of 2 cells with the learned potential PET-MAD, 64 runs (162 atoms): 1,971 to 5,144 s each on 4 vCPUs (AMD EPYC, Intel Xeon).", "r²SCAN relaxation, 126 runs (162 atoms): 99 to 1,410 s each on 16 vCPUs (AMD EPYC, Intel Xeon).", "HSE06 single point, 4 runs (162 atoms): 381 to 1,614 s each on 16 vCPUs (AMD EPYC, Intel Xeon)."]}